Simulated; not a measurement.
{"formula": "CsOsOBr4", "space_group": "C2/m", "property": "refractive index and optical absorption", "method": {"name": "r²SCAN+rVV10 by independent particles, moved to HSE06's gap, without excitons, local fields, phonons or spin–orbit coupling", "program": "dft", "known_error": "We have no test on magnets, and in our tests on 54 other crystals with direct gaps over 1.2 eV, it missed the refractive index measured below the gap by 3% on average."}, "notes": ["In a magnet one shift for all transitions is crude, and those within an ion's own shell, which colour many such crystals, are missing. Its magnetic order, with its orbitals, has less symmetry than the given structure, and so adds to any difference between polarisations. Domains, or warmth, would average that part out. If p, d or f levels of Os form a band edge, spin–orbit coupling mixes them, which can brighten a weak or forbidden transition, though not one that parity forbids, and can shrink the spread between polarisations.", "Spin–orbit coupling, which is left out, may change the gap and this spectrum.", "The onsets share the error of HSE06's gap. In our one test on a magnet of a 4d or 5d metal HSE06's gap was about 2 eV wider than the measured one, and in 44 magnetic insulators of 3d metals it missed by 0.7 eV on average.", "The remaining notes are on the crystal's structure and ground state.", "Without a U, the gap in r²SCAN+rVV10 of a compound with moments on an open d shell can be several times too narrow.", "r²SCAN+rVV10 can choose the wrong magnetic order, or give one to a crystal that really has none."], "caution": "Some of these results are doubtful; see the notes after them.", "values": {"refractive_index_at_long_wavelengths": 3.31, "electronic_permittivity": 11.3, "refractive_index_at_589_nm": 1.88, "refractive_index_at_589_nm_by_polarisation": {"along b": 0.87, "at 5° from a": 2.04, "nearly perpendicular to the ab plane": 2.72}, "birefringence_at_long_wavelengths": 1.422, "birefringence_at_589_nm": 1.85, "abbe_number": null, "onset_of_direct_absorption_at_1_per_μm_eV": 0.39, "onset_above_band_gap_eV": 0.06, "onset_of_direct_absorption_at_10_per_μm_eV": 1.19, "direct_absorption_at_589_nm_per_μm": 16, "efficiency_of_an_ideal_solar_cell_0.5_μm_thick_by_direct_absorption_percent": 4.7}, "structure": {"cell": {"a": 12.886, "b": 3.769, "c": 8.432, "beta": 110.66}, "sites": [["Cs", "2a", 0, 0, 0], ["Os", "2d", 0, 0.5, 0.5], ["O", "2c", 0, 0, 0.5], ["Br", "4i", 0.346, 0, 0.2145], ["Br", "4i", 0.3593, 0, 0.6379]], "relaxed_in": "r²SCAN+rVV10", "starting_structure": "a calculated one from the Open Quantum Materials Database"}, "ground_state": {"method": "r²SCAN+rVV10", "program": "dft", "energy_above_hull_meV_per_atom": 53, "magnetic_order": "antiferromagnetic"}, "notes_on_the_results": {"notes": ["Every transition is moved up by 0.09 eV, which makes the least direct gap 0.32 eV, as in HSE06. That is also its band gap.", "The transition across r²SCAN+rVV10's least direct gap is forbidden or nearly so: its Kane energy 2|p|²/m is under 0.01 eV. No transition at that point up to 3.0 eV higher has a mean Kane energy of 1 eV.", "Some polarisation reaches 1 per μm at 0.37 eV, and at 0.53 eV all of them do, a spread of 0.16 eV. The first polarisation lies at 44° from b and the last perpendicular to the ab plane, 86° apart.", "Up to 7 eV, the mean ε₂, smoothed by 0.1 eV, has 5 peaks, of which the lowest in energy and the most prominent are 6.1 at 0.6 eV, 19 at 1.3 eV, 3.7 at 3.6 eV and 3.6 at 5.5 eV.", "Light of 589 nm lies above the direct gap, so the index there is the real part of a complex one, which we haven't tested and which can change fast with the wavelength. The mean index rises by 0.3453 from 656 to 486 nm, for an Abbe number of 2.6, which doesn't count, since the crystal absorbs at or near those wavelengths.", "The mean indices, the absorption, its onsets and the efficiency are from n and k averaged over the three principal polarisations, whose permittivities are the eigenvalues of the complex tensor. The electronic permittivity is the mean of those eigenvalues in the static limit, and so needn't be the mean index squared. At 589 nm the three polarisations have indices of 0.87, 2.05 and 2.71, and coefficients 4πk/λ of 26, 2.9 and 19 per μm. The onsets that are given for single polarisations are for linear ones, which needn't be these. Where the polarisations differ much, a real film or powder can be far from their mean, depending on its grains' size and orientation. Strong transitions at lower photon energies push at least one polarisation's ε₁ near or below zero there. Local fields and those transitions' lifetimes would move and weaken that resonance, so the values at this wavelength are only rough.", "Sunlight (AM1.5G) offers 68.6 mA/cm² above the band gap of 0.32 eV, of which a film 500 nm thick on a mirror, with no reflection at its front, absorbs 55.7. With only the radiative loss of a perfect absorber with that gap, a film's efficiency would be 4.7%.", "Where absorption is strong near so narrow a direct gap, a small error in that gap changes the index greatly, even at long wavelengths. So the index, the permittivity and any birefringence may be far off.", "The remaining notes are on the crystal's structure and ground state.", "The crystal's strongest bonds, judged by their lengths, formed layers before its relaxation, and now form a three-dimensional network.", "The ground state leaves out spin–orbit coupling, which is strong on Os, and can change or remove the moments, and with them the order and any gap.", "A further run with spin–orbit coupling ended with markedly other moments than the ground state's, which may or may not be the coupling's doing."]}, "run_times": {"this_property": ["HSE06 single point with band energies, 3 runs (14 atoms, 18 k-points, spin-polarised): from 1.9 min to 2.6 min (both of those: bands at 8 k-points) on 16 vCPUs (Intel Xeon), summing to 6.8 min.", "PBEsol+U single point, 2 runs (14 atoms, 12 k-points, spin-polarised): 10 to 20 s each on 4 vCPUs (Intel Xeon).", "PBEsol+U search for the lowest filling of the orbitals (14 atoms, 12 k-points, spin-polarised, light settings): 3.5 min on 4 vCPUs (Intel Xeon).", "r²SCAN+rVV10 single point with independent-particle optics (14 atoms, 280 k-points, 138 bands, k·p interpolation between the k-points, spin-polarised): 2.7 min on 16 vCPUs (Intel Xeon).", "r²SCAN+rVV10 single point with independent-particle optics, with its SCF unconverged (14 atoms, 280 k-points, 1 k-point for the optics, 29 empty bands, spin-polarised): 7.5 min on 16 vCPUs (Intel Xeon).", "r²SCAN+rVV10 single point with independent-particle optics (14 atoms, 280 k-points, 1 k-point for the optics, 29 empty bands, spin-polarised): 4.7 min on 16 vCPUs (Intel Xeon).", "Together these used 6.0 vCPU-hours."]}}